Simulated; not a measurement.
{"formula": "Zr3InN", "space_group": "P-1", "property": "electric field gradients and quadrupole couplings", "method": {"name": "r²SCAN", "program": "dft", "known_error": "In our tests on 74 crystals, none a known magnet or with a U, 83 quadrupole couplings lay typically 10% from the measured ones, but small ones can be far off, and in four salts with nearly degenerate d orbitals Fe's Mössbauer splittings were mostly 1.6 to 3 times too large."}, "notes": ["The gradients are for atoms at rest. Vzz is the tensor's principal value of largest size. A coupling is the size of eQVzz/h, for the isotope's tabulated quadrupole moment Q (Stone, IAEA, INDC(NDS)-0833, 2021). A site's number counts its element's sites in the structure's order.", "Spin–orbit coupling is left out, which can move the gradients at and beside In. In our tests it moved some heavy elements' by next to nothing, and Bi's in Bi₂Se₃ by over half.", "The gradients are those of the magnetic state, whose order, uneven filling of the orbitals or slight distortion can give a site a gradient or an asymmetry that the structure's symmetry forbids. Where it makes a site's atoms differ, the largest is given. An NQR line leaves out the hyperfine field of that order, which would split it.", "The remaining notes are on the crystal's structure and ground state.", "r²SCAN can give a metal moments that are too large, or that the real one lacks, and can choose the wrong order."], "caution": "Some of these results are doubtful; see the notes after them.", "structure": {"cell": {"a": 3.246, "b": 7.362, "c": 7.973, "alpha": 84.99, "beta": 90.31, "gamma": 79.09}, "sites": [["Zr", "1a", 0, 0, 0], ["Zr", "1h", 0.5, 0.5, 0.5], ["Zr", "2i", 0.1259, 0.2765, 0.2508], ["Zr", "2i", 0.201, 0.113, 0.6259], ["In", "2i", 0.4865, 0.3574, 0.8789], ["N", "2i", 0.3317, 0.813, 0.5626]], "relaxed_in": "r²SCAN", "starting_structure": "a calculated one from the Alexandria database"}, "values": {"sites": {"Zr1": {"Vzz_1e21_V_per_m2": 6.41, "asymmetry": 0.36, "isotope": "91Zr", "quadrupole_coupling_size_MHz": 27.3, "highest_NQR_line_MHz": 7.98}, "Zr2": {"Vzz_1e21_V_per_m2": 6.66, "asymmetry": 0.27, "isotope": "91Zr", "quadrupole_coupling_size_MHz": 28.3, "highest_NQR_line_MHz": 8.38}, "Zr3": {"Vzz_1e21_V_per_m2": -4.61, "asymmetry": 0.83, "isotope": "91Zr", "quadrupole_coupling_size_MHz": 19.6, "highest_NQR_line_MHz": 5.34}, "Zr4": {"Vzz_1e21_V_per_m2": 5.76, "asymmetry": 0.44, "isotope": "91Zr", "quadrupole_coupling_size_MHz": 24.5, "highest_NQR_line_MHz": 7.1}, "In": {"Vzz_1e21_V_per_m2": -13.7, "asymmetry": 0.85, "Vzz_axis": "at 32° to its shortest bond (to Zr)", "isotope": "115In", "quadrupole_coupling_size_MHz": 256, "highest_NQR_line_MHz": 40.1}, "N": {"Vzz_1e21_V_per_m2": 0.4, "asymmetry": 0.47, "isotope": "14N", "quadrupole_coupling_size_MHz": 0.197, "highest_NQR_line_MHz": 0.172}}}, "ground_state": {"method": "r²SCAN", "program": "dft", "energy_above_hull_meV_per_atom": 103, "magnetic_order": "ferromagnetic", "kind_of_order_is_decided_in_this_method": false}, "notes_on_the_results": {"notes": ["By Löwdin's projections, In's p orbital along the axis of Vzz holds 0.98 electrons, and the two across it 0.77 each on average. These counts move charge from anions to cations, so they compare only between sites with like neighbours, and to about 0.03 electron. In our tests such counts followed large changes of a gradient, but not always those of about 10%.", "At Zr1, Zr2, Zr3, Zr4 and N, a coarser mesh of k-points may change the gradient by up to a quarter, or by 0.04 × 10²¹ V/m² where it is small.", "Where the asymmetry is near 1, Vzz's sign and axis say little.", "The remaining notes are on the crystal's structure and ground state.", "The crystal lies 103 meV per atom above another structure of this formula, one built by analogy with a form of Zr₃AlN, in space group Cmcm.", "The magnetic order is undecided, since the lowest states are too close to rank with confidence."]}, "run_times": {"this_property": ["r²SCAN single point with electric field gradients, 2 runs (10 atoms, spin-polarised): 3.3 min (1,050 k-points) and 11 min (2,250 k-points) on 16 vCPUs.", "r²SCAN single point (10 atoms, 540 k-points, spin-polarised): 1.7 min on 16 vCPUs (AMD EPYC).", "Together these used 4.3 vCPU-hours."]}}